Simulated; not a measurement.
{"step": "CH3C(CH2)NC(CH3)NC(CH2)CH2* → CH2C(CH2)NC(CH3)NC(CH2)CH2* + H*", "face": "δ-Ni₂Si(100)", "about": "Part of a network of reactions for the thermal atomic layer deposition of Ni2Si on itself. The slab was cut from the crystal at rev-vdW-DF2's lattice (a = 5.016, b = 3.715, c = 7.040 Å), and is 6.9 Å thick, with its lowest 44% of atoms held and Ni outermost. In rev-vdW-DF2 it had the lowest surface energy, by only 1 to 3%, of 57 endings of 9 low-index faces that aren't polar, each in its smallest cell, at chemical potentials midway between those of the film's equilibria with its two neighbouring solids. In rev-vdW-DF2's tests of this slab with Cl, CO and an adatom, a finer k-mesh than the energies' moved an energy of adsorption by up to 0.007 eV (0.5%), a wider cell (where the site was the same) by 0.009 eV (0.7%), and more held layers by 0.07 eV (5.0%), where the percentages are of those energies' mean size. The film is taken to be this form of the crystal, though it may grow in another, or be amorphous.", "method": "Plane-wave PAW DFT in our DFT code. rev-vdW-DF2 made the structures and vibrations, from starts that learned potentials proposed, and r²SCAN+rVV10, optB88-vdW and RPBE are single points on those structures. optB88-vdW is close kin to rev-vdW-DF2, so their agreement shows little, and RPBE has no dispersion, so it binds large fragments too weakly. A star marks what is adsorbed. Each fragment is alone in its cell on a clean face, where a film that grows is crowded and rough. Energies are electronic, with no zero-point energy unless they say so. The slab is Ni72Si36, with its lowest 48 atoms held, in a cell of 1.57 nm² by 25 Å, with a dipole correction. Its k-mesh is 2×2 shifted for structures and 2×2 shifted for energies, which are extrapolated from a Gaussian smearing of 0.2 eV. Each energy had a search for lower electronic states. rev-vdW-DF2's also tested for a magnet, and the other methods have spin only where it found one. Wavenumbers are with the slab held still, so by the reduced mass the stretch of a bond to one of its atoms is too low, by up to about half where that atom is much the lighter. Reactants and products are each at their lowest found, and apart, from runs that aren't among those timed here. Atoms count as bonded within 1.22 times the sum of their covalent radii plus 0.1 Å, and hollows of different stacking aren't told apart.", "search": "The learned potential PET-MAD began 18 scans and 40 guesses with the bonds half made, and refined the lowest, which it also tried at 24 other places. Another learned potential climbed from 32 copies of the lowest tops. DFT tried 1 of the lowest paths, and a lower one may exist. Moves between sites and conformers are taken to be faster than the step. One calculator jumped between all these structures, which is the likely cause of any warning on its trajectory's energy.", "known_errors": ["Against 15 barriers of small molecules on Ru, Rh, Ir and NiAl, derived from measurements (three are those of functionals that match molecular beams, one of them RPBE), the mean absolute error was 0.41 eV (46% of the mean size) in rev-vdW-DF2, 0.50 (55%) in r²SCAN+rVV10, 0.35 (39%) in optB88-vdW and 0.16 (18%) in RPBE. On average rev-vdW-DF2 put the 7 from the gas 0.56 eV (77%) too low, the 5 splittings on the surface 0.29 eV (31%) too low and the 3 recombinations 0.28 eV (22%) too high. In rev-vdW-DF2, 29 differences between them of over 0.2 eV (0.87 on average) were 58% off, and 86% had the right sign. So rev-vdW-DF2 missed our pass mark (0.2 eV and 25%, with differences under 50% off and 85% right in sign). RPBE met it. Trends between faces are barely tested. No measured case had a halogen, a precursor or a large ligand, or was on Mo or a silicide.", "A random 162 steps were searched again on PET-MAD alone, about three times as hard and from another seed. In rev-vdW-DF2 its top was over 0.1 eV lower (about 14% of a typical barrier) in 24, and that much higher in 11. Only 10 of the lower ones were converged saddles that lead to the products, and those were at most 0.5 eV lower.", "As a test of the program alone, VASP made r²SCAN+rVV10 single points on the same structures for 1099 steps of smaller fragments without spin. Its barriers differed from our DFT code's by a mean 0.004 eV (0.6% of their mean size), and by at most 0.03."], "outcome": "The top is a saddle that was converged on DFT's forces, with a negative curvature along its mode. DFT relaxations from its two sides gave the structures before and after it. Those could stop at 0.05 eV/Å, so either may be a shelf and no true minimum.", "top_above_the_reactants_eV": {"rev-vdW-DF2": 0.72, "r²SCAN+rVV10": 0.73, "optB88-vdW": 0.82, "RPBE": 0.87, "range": "0.15 eV, 19% of their mean size (0.10 eV without RPBE)"}, "reaction_energy_eV": {"rev-vdW-DF2": 0.29, "r²SCAN+rVV10": 0.28, "optB88-vdW": 0.35, "RPBE": 0.41, "range": "0.13 eV, 39% of their mean size (0.07 eV without RPBE)", "signs": "agree"}, "rates": {"about": "By transition-state theory, at kT/h over the highest in free energy of the top and the two sides, with no tunnelling, diffusion or count of equivalent paths. Where two fragments meet, a constant is per site, and is to be multiplied by both coverages. The adsorbate's atoms vibrate harmonically on a rigid slab, with imaginary modes and those under 50 cm⁻¹ raised to that, which understates the entropy of what is loosely bound.", "°C": [200, 300, 400], "forward": {"rev-vdW-DF2_zero_point_change_to_the_top_eV": -0.16, "rev-vdW-DF2_prefactor_over_the_top_at_300_°C_per_s": "1.8e+12", "log10_rate_constant_per_s": {"rev-vdW-DF2": [6.2, 7.3, 8.1], "r²SCAN+rVV10": [6.1, 7.2, 8.0], "optB88-vdW": [5.2, 6.5, 7.4], "RPBE": [4.6, 6.0, 7.0], "range": [1.6, 1.3, 1.1], "range_without_RPBE": [1.0, 0.8, 0.7]}}, "backward": {"rev-vdW-DF2_zero_point_change_to_the_top_eV": -0.01, "rev-vdW-DF2_prefactor_over_the_top_at_300_°C_per_s": "4.2e+12", "log10_rate_constant_per_s": {"rev-vdW-DF2": [8.1, 8.9, 9.5], "r²SCAN+rVV10": [7.9, 8.7, 9.3], "optB88-vdW": [7.7, 8.6, 9.2], "RPBE": [7.7, 8.6, 9.2], "range": [0.4, 0.3, 0.3], "range_without_RPBE": [0.4, 0.3, 0.3]}}}, "in_rev-vdW-DF2": {"apart": {"CH3C(CH2)NC(CH3)NC(CH2)CH2*": "C to 1 Ni (×5); N to 1 Si; N to 1 Ni", "CH2C(CH2)NC(CH3)NC(CH2)CH2*": "C to 1 Ni (×6); N to 1 Ni; N to 1 Si", "H*": "H to 2 Ni"}, "along_the_path": {"before": {"eV_against_the_top_on_the_structures_mesh": -0.72, "parting_C19–H20_Å": 1.1, "bonded": "C to 1 Ni (×5); N to 1 Si; N to 1 Ni"}, "top": {"eV_against_the_top_on_the_structures_mesh": 0.0, "parting_C19–H20_Å": 1.61, "bonded": "C to 1 Ni (×6); N to 1 Si; N to 1 Ni; H to 2 Ni"}, "after": {"eV_against_the_top_on_the_structures_mesh": -0.25, "parting_C19–H20_Å": 2.52, "bonded": "C to 1 Ni (×6); N to 1 Si; N to 1 Ni; H to 2 Ni"}}, "at_the_top": {"bonds_to_the_slab_Å": {"C1–Ni(s)": [2.03], "C4–Ni(s)": [2.14], "C5–Ni(s)": [2.02], "N8–Si(s)": [1.85], "N14–Ni(s)": [1.93], "C15–Ni(s)": [2.2], "C16–Ni(s)": [2.02], "C19–Ni(s)": [2.18], "H20–Ni(s)": [1.58, 1.78]}, "own_bonds_Å": {"C1–C4": 1.41, "C4–C5": 1.48, "C4–N8": 1.45, "N8–C9": 1.35, "C9–C10": 1.5, "C9–N14": 1.32, "N14–C15": 1.43, "C15–C16": 1.41, "C15–C19": 1.49}, "bader_charge_e": -1.19, "bader_charges_e": {"C1": -0.13, "C4": 0.23, "C5": -0.15, "N8": -1.39, "C9": 1.03, "C10": 0.02, "N14": -1.13, "C15": 0.27, "C16": -0.12, "C19": -0.13}, "work_function_eV": {"clean": 4.96, "with_it": 4.06}, "d_band_centre_of_the_bonded_atoms_when_clean_eV": -1.44, "largest_move_of_a_slab_atom_Å": 0.63, "wavenumbers_cm-1": "779i 88 126 142 153 183 192 216 254 270 284 323 345 351 374 409 447 479 495 519 553 565 618 624 682 713 726 757 793 812 838 845 896 923 947 985 1001 1011 1013 1057 1089 1203 1236 1298 1311 1350 1372 1391 1396 1419 1432 1439 1445 1488 1560 2948 2951 2978 3012 3022 3030 3033 3034 3042 3121 3124", "structure_Å": "C1 0.00 0.00 2.07; H2 0.31 0.92 2.58; H3 0.60 -0.90 2.26; C4 -1.35 -0.15 1.68; C5 -2.36 0.93 1.78; H6 -3.32 0.57 2.17; H7 -1.98 1.78 2.36; N8 -1.76 -1.46 1.23; C9 -2.61 -2.29 1.89; C10 -3.06 -1.95 3.28; H11 -3.98 -1.36 3.26; H12 -2.29 -1.36 3.80; H13 -3.25 -2.87 3.85; N14 -2.96 -3.40 1.28; C15 -3.93 -4.35 1.72; C16 -3.50 -5.65 2.08; H17 -2.44 -5.81 2.28; H18 -4.21 -6.30 2.61; C19 -5.34 -3.91 1.91; H20 -5.60 -2.80 0.78; H21 -5.44 -3.06 2.59; H22 -5.98 -4.73 2.26; Ni(s) -0.01 0.29 0.07; Ni(s) -2.93 1.90 0.10; Si(s) -1.26 -1.74 -0.53; Ni(s) -2.42 -3.75 -0.54; Ni(s) -3.75 -5.80 0.08; Ni(s) -6.56 -3.85 0.10; Ni(s) -5.49 -1.72 -0.65"}}, "notes": ["Whatever has over nine atoms other than H is in a wider cell than the rest. Each energy is taken against its own cell's clean slab."], "run_times": ["a search for a fragment's poses with the learned potential PET-MAD (130 atoms): 1,177 s on 16 vCPUs (AMD EPYC).", "a search for a step's saddles with the learned potential PET-MAD (130 atoms): 2,106 s on 16 vCPUs (Intel Xeon).", "rev-vdW-DF2 search for a saddle and its ends in our DFT code, with the learned potential PET-MAD choosing the steps (130 atoms): 897 s on 16 vCPUs (Intel Xeon).", "rev-vdW-DF2 relaxation of a slab in our DFT code (108 atoms): 70 s on 16 vCPUs (AMD EPYC).", "rev-vdW-DF2 single point on a slab in our DFT code, with a search for lower electronic states, 3 runs (108 to 130 atoms): 65 to 1,385 s each on 16 vCPUs (AMD EPYC, Intel Xeon).", "r²SCAN+rVV10 single point on a slab in our DFT code, with a search for lower electronic states, 2 runs (108 to 130 atoms): 256 to 272 s each on 16 vCPUs (AMD EPYC).", "optB88-vdW single point on a slab in our DFT code, with a search for lower electronic states, 2 runs (108 to 130 atoms): 76 to 78 s each on 16 vCPUs (AMD EPYC).", "RPBE single point on a slab in our DFT code, with a search for lower electronic states, 2 runs (108 to 130 atoms): 44 to 70 s each on 16 vCPUs (AMD EPYC).", "searches for saddles and their ends with a learned potential, and not DFT (130 atoms): 8 s on one shared H100.", "rev-vdW-DF2 force constants of an adsorbate by finite differences in our DFT code, 4 runs (130 atoms): 1,015 to 1,344 s each on 16 vCPUs (AMD EPYC, Intel Xeon)."]}